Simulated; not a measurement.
{"formula": "Y2Zn3Sn", "space_group": "Pmm2", "property": "electric field gradients and quadrupole couplings", "method": {"name": "r²SCAN", "program": "dft", "known_error": "In our tests on 74 crystals, 83 quadrupole couplings of various elements lay typically 10% from the measured ones, and within 25% four times in five, though small ones can be far off."}, "notes": ["The gradients are for atoms at rest. Vzz is the tensor's principal value of largest size. A coupling is the size of eQVzz/h, for the isotope's tabulated quadrupole moment Q (Stone, IAEA, INDC(NDS)-0833, 2021). A site's number counts its element's sites in the structure's order.", "Spin–orbit coupling is left out, which can move the gradients at and beside Sn. In our tests it moved some heavy elements' by next to nothing, and Bi's in Bi₂Se₃ by over half."], "caution": "Some of these results are doubtful; see the notes after them.", "values": {"sites": {"Y1": {"Vzz_1e21_V_per_m2": -2.67, "asymmetry": 0.09}, "Y2": {"Vzz_1e21_V_per_m2": -2.49, "asymmetry": 0.46}, "Zn1": {"Vzz_1e21_V_per_m2": 6.89, "asymmetry": 0.1, "Vzz_axis": "along a", "isotope": "67Zn", "quadrupole_coupling_size_MHz": 20.3, "highest_NQR_line_MHz": 6.09}, "Zn2": {"Vzz_1e21_V_per_m2": 3.82, "asymmetry": 0.66, "Vzz_axis": "along a", "isotope": "67Zn", "quadrupole_coupling_size_MHz": 11.3, "highest_NQR_line_MHz": 3.16}, "Zn3": {"Vzz_1e21_V_per_m2": -5.03, "asymmetry": 0.85, "Vzz_axis": "along b", "isotope": "67Zn", "quadrupole_coupling_size_MHz": 14.8, "highest_NQR_line_MHz": 4.02}, "Sn": {"Vzz_1e21_V_per_m2": 9.84, "asymmetry": 0.04}}}, "structure": {"cell": {"a": 3.7, "b": 4.453, "c": 7.774}, "sites": [["Y", "1a", 0, 0, 0], ["Y", "1b", 0, 0.5, 0.477], ["Zn", "1c", 0.5, 0, 0.3167], ["Zn", "1c", 0.5, 0, 0.6343], ["Zn", "1d", 0.5, 0.5, 0.1685], ["Sn", "1d", 0.5, 0.5, 0.8222]], "relaxed_in": "r²SCAN", "starting_structure": "a calculated one from the Alexandria database"}, "ground_state": {"method": "r²SCAN", "program": "dft", "energy_above_hull_meV_per_atom": 43, "magnetic_order": "none"}, "notes_on_the_results": {"notes": ["At Y1, Y2 and Sn, a coarser mesh of k-points may change the gradient by up to a quarter, or by 0.04 × 10²¹ V/m² where it is small.", "Where the asymmetry is near 1, Vzz's sign and axis say little.", "The remaining notes are on the crystal's structure and ground state.", "Another structure of this formula, one from Alexandria in space group Fmmm, lies 22 meV per atom below the crystal."]}, "run_times": {"this_property": ["r²SCAN single point with electric field gradients (6 atoms, 3,120 k-points): 17 s on 16 vCPUs (AMD EPYC).", "r²SCAN single point with electric field gradients (6 atoms, 1,440 k-points): 76 s on 4 vCPUs (Intel Xeon).", "Together these used 9.6 vCPU-minutes."]}}